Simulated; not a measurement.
{"formula": "Ta2Co3Zn2", "space_group": "R-3m", "property": "magnetic ground state among collinear orders", "method": {"name": "r²SCAN", "program": "dft", "known_error": "On metals of V to Ni other than oxides and halides in our tests, it told rightly whether a magnet has a net moment or is an antiferromagnet in 82 of 96, made strong magnets' net moments 14% too large on average, and gave moments to 13 of 22 that have no magnetic order. Its competing phases and elements may have used any of our builds. Put on one zero, their energies agreed within 0.13 meV per atom in nine of ten, but about one magnetic run in fifty ended in another state."}, "notes": ["The moments are spins alone, and a site's is that within a sphere whose radius is about 0.4 of its atom's shortest bond.", "A label such as Co1 counts that element's sites, in the structure's order.", "The values with spin–orbit coupling rest on a further run, with no atom moved and the spins started along c. All the others leave it out.", "r²SCAN puts the magnetic metals Cr, Fe and Co too low in energy beside many of their compounds, so one that has been made can seem unstable, most of all where that element is among its competing phases.", "Plain r²SCAN's moments in the antiferromagnetic metals that we tested were about right where the measured ones are large, but 1 to 2 μB too high where those are about 2 μB or less. Plain r²SCAN also gives moments, small or large, to many metals that have no magnetic order."], "caution": "Some of these results are doubtful; see the notes after them.", "structure": {"cell": {"a": 4.214, "c": 19.042}, "sites": [["Ta", "6c", 0, 0, 0.3869], ["Co", "3a", 0, 0, 0], ["Co", "6c", 0, 0, 0.2596], ["Zn", "6c", 0, 0, 0.1325]], "relaxed_in": "r²SCAN", "starting_structure": "a calculated one from the Alexandria database"}, "values": {"magnetic_order": "antiferromagnetic", "kind_of_order_is_decided_in_this_method": true, "net_moment_μB_per_formula_unit": 0.0, "site_moments_μB": {"Ta": [0.04, -0.04], "Co1": [1.38, -1.38], "Co2": [0.13, -0.13]}, "with_spin_orbit": {"sizes_of_spin_moments_μB": {"Co": {"from": 0.13, "to": 1.36}}}, "without_it_on_the_same_k_points": {"sizes_of_spin_moments_μB": {"Co": {"from": 0.14, "to": 1.37}}}, "list_of_orders": [{"order": "the ground state's order (spins opposed in none of the Co1–Co1 pairs at 4.21 Å, all at 6.80 Å and none at 7.30 Å)", "energy_meV_per_magnetic_atom": -24}, {"order": "parallel spins", "energy_meV_per_magnetic_atom": 0}, {"order": "spins opposed in 2/3 of the Co1–Co1 pairs at 4.21 Å, 1/3 at 6.80 Å and 2/3 at 7.30 Å", "energy_meV_per_magnetic_atom": 2.5}, {"order": "spins opposed in 2/3 of the Co1–Co1 pairs at 4.21 Å, 2/3 at 6.80 Å and 1/3 at 7.30 Å", "energy_meV_per_magnetic_atom": 15.2}]}, "ground_state": {"method": "r²SCAN", "program": "dft", "energy_above_hull_meV_per_atom": 123}, "notes_on_the_results": {"notes": ["By their coarse meshes of k-points, the list's energies can be several meV off.", "Spins are parallel out to 4.21 Å, and opposed in all of the Co1–Co1 pairs at 6.80 Å and in none at 7.30 Å. The spins form alternating (001) layers, 6.3 Å apart.", "This is the lowest state found from seven collinear starts. The list's distances and energies, per magnetic atom, are from rougher runs with fewer k-points, on the structure relaxed from parallel spins. With the two compared states relaxed and with the full k-points, this state lies 22 meV per magnetic atom below parallel spins. The list leaves out further states, from +17.5 up. The atoms that count as magnetic here are 1/3 of the Co."]}}